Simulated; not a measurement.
{"formula": "Cu3POSe3", "space_group": "Cm", "property": "self-trapping of a carrier as a small polaron", "of": {"carrier": "hole"}, "method": {"name": "r²SCAN supercell at one k-point, searched from several distortions in PBEsol, with the carrier's self-interaction avoided by taking its energy from an orbital of the distorted, neutral cell and its forces from a run with a twentieth of it", "program": "VASP 6.6.1, with our DFT code for the permittivities", "known_error": "In 34 cases in oxides and halides, of which only three were free holes, it agreed with measurement on whether a carrier traps itself."}, "notes": ["Only a few of the crystal's bonds and sites were distorted, so a trap elsewhere isn't ruled out.", "The remaining notes are on the crystal's structure and ground state.", "r²SCAN binds monovalent Cu in oxides too weakly against divalent Cu and the metal, by about 0.1 eV for each Cu atom in our test against measurement. So it makes Cu₂O unstable against CuO and Cu, though the real one is stable.", "r²SCAN puts Cu's and Ag's filled d levels too high, so such a compound's gap is typically 0.6 to 1.1 eV too narrow, and can close."], "values": {"trapping_energy_eV": 0.0}, "structure": {"cell": {"a": 8.215, "b": 7.454, "c": 6.353, "beta": 129.07}, "sites": [["Cu", "2a", 0, 0, 0], ["Cu", "4b", 0.1694, 0.282, 0.5932], ["P", "2a", 0.6441, 0, 0.1264], ["O", "2a", 0.5835, 0, 0.31], ["Se", "2a", 0.9981, 0, 0.364], ["Se", "4b", 0.0346, 0.264, 0.8372]], "relaxed_in": "r²SCAN", "starting_structure": "a calculated one from the Open Quantum Materials Database"}, "ground_state": {"method": "r²SCAN", "program": "our DFT code", "energy_above_hull_meV_per_atom": 122, "magnetic_order": "none"}, "notes_on_the_results": {"notes": ["The supercell has 48 atoms, and its images lie 9.9 Å apart. In that cell, at one mean-value k-point, away from Γ, VASP relaxed seven starting distortions with PBEsol, in which none bound the hole, and then the likeliest of them with r²SCAN. In r²SCAN, at that k-point, the undistorted cell's highest filled orbital is 64% on Cu and 35% on Se, counting only what lies within spheres about the atoms.", "No self-trapped hole was found. From the likeliest starting structure it spread too far to count as localised in both functionals, even when the forces that it exerts on the atoms were artificially increased. So the trapping energy is given as 0. A large polaron, wider than the cell, isn't ruled out.", "A starting distortion around a single atom was calculated for Cu, Se and O, and for no other element. A lower state may have been missed, since the starting structures covered one of the two sites of Se."]}, "run_times": {"this_property": ["Our DFT code, r²SCAN single point (8 atoms, 60 k-points): 7 s on 4 vCPUs (Intel Xeon 6975P-C).", "Our DFT code, r²SCAN DFPT Γ-point phonons, permittivity and Born charges with their ground state (8 atoms, 252 k-points, further k-points of its own for the field's response): 2.5 min on 16 vCPUs (AMD EPYC)."]}}